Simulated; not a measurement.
{"material": "Ge/Si₀.₃₁₂₅Ge₀.₆₈₇₅ on Ge(110)", "family": "junctions of silicon, germanium and tin", "design": {"substrate": "Ge", "face": "110", "first": "Ge", "second": "Si0.3125Ge0.6875"}, "junction": "Ge/Si₀.₃₁₂₅Ge₀.₆₈₇₅ on Ge(110)", "substrate": "Ge", "face": "110", "method": "VASP. Each layer is strained to the substrate's lattice and relaxed in r²SCAN+rVV10. Its band edges are HSE06's, plus the shift that spin–orbit coupling gives the valence edge in r²SCAN. A superlattice of the two, relaxed in r²SCAN, lines them up. An alloy's conduction edge is the centre of its lowest unfolded valley. Its valence edge comes from the centre of its cell's three top levels, split again by the standard three-band formula, with its parents' calculated splitting under this strain and the cell's own strength of spin–orbit coupling.", "check_against_measurements": {"summary": "Against 19 measured junctions on (001), the barrier for holes missed by 0.10 eV on average, which passed narrowly. Most were measured by only one laboratory each, 17 have pure silicon as one side, and only three differ in tin, by up to 10%. The four barriers for electrons all join silicon to alloys with at most 35% germanium, so those in germanium-rich or tin alloys are unchecked, as are junctions of germanium with its tin alloys, the (110) face and the gaps.", "properties": {"barrier for holes": {"bar": "met", "least_change_taken_as_resolved": "0.2 eV"}, "barrier for electrons": {"bar": "missed, with only four measured junctions against the six needed, though those were 0.05 eV off on average", "least_change_taken_as_resolved": "0.2 eV"}}}, "limits": "The atoms are at rest and the interfaces abrupt. Each layer is taken as coherent and uniform, whether or not it could be grown so. This method's gaps are mostly too small, by up to about 0.3 eV in cubic III–V compounds, 0.5 in cubic II–VI ones and 0.9 in ZnO, so it can close a narrow gap that is really open. Against the centre of the top levels in cells of 256 atoms, in r²SCAN without spin–orbit coupling, an alloy's valence edge was mostly within 0.04 eV, but up to 0.12 too low in alloys of very unlike anions, whose highest, partly localised level lay up to 0.18 above it. The small cell also mixes the valleys, so the conduction edge can lie 0.3 eV above the cell's lowest level, and is then uncertain by about 0.1.", "definition": "A barrier is the step in energy that a carrier meets in passing from the first layer into the second, as the mean of the superlattice's two interfaces. For electrons it is the second layer's conduction edge less the first's, and for holes the first layer's valence edge less the second's.", "barriers_eV": {"HSE06": {"electrons": -0.03, "holes": 0.152}, "HSE06 with spin–orbit coupling": {"electrons": -0.03, "holes": 0.207}}, "alignment_as_calculated": "of type II, with electrons in the second layer and holes in the first, whose edges lie 0.69 eV apart, though its smaller barrier is near enough to zero for the method's error to change the type", "first_layer": {"material": "Ge", "cell": "four atoms", "unstrained_a_by_Vegards_law_A": 5.65, "mean_strain_in_plane_percent": 0.0, "strain_along_growth_axis_percent": -0.0, "mean_tensile_stress_in_plane_GPa": -0.1, "mean_bond_lengths_A": {"Ge–Ge": 2.447}, "band_gap_eV": {"HSE06": 0.812, "HSE06 with spin–orbit coupling": 0.716}, "HSE06_valleys_above_conduction_edge_eV": {"L": [-0.0, -0.0, 0.0, 0.0], "Γ": [0.09], "Δ": [0.24, 0.24, 0.24], "X": [0.44, 0.44, 0.44]}, "r2SCAN_splitting_of_top_two_valence_bands_eV": 0.0, "structure_before_relaxing": {"cell_A": [[3.995, 0.0, 0.0], [0.0, 5.65, 0.0], [0.0, 0.0, 3.995]], "symbols": ["Ge", "Ge", "Ge", "Ge"], "positions_A": [[0.0, 0.0, 0.999], [0.0, 1.412, 2.996], [1.998, 2.825, 2.996], [1.998, 4.238, 0.999]]}, "structure_after_relaxing": {"cell_A": [[3.995, 0.0, 0.0], [0.0, 5.65, 0.0], [0.0, 0.0, 3.995]], "symbols": ["Ge", "Ge", "Ge", "Ge"], "positions_A": [[0.0, 0.0, 0.999], [0.0, 1.412, 2.996], [1.998, 2.825, 2.996], [1.998, 4.238, 0.999]]}}, "second_layer": {"material": "Si0.3125Ge0.6875", "cell": "one special quasirandom structure of 32 atoms", "unstrained_a_by_Vegards_law_A": 5.582, "mean_strain_in_plane_percent": 1.22, "strain_along_growth_axis_percent": -0.68, "mean_tensile_stress_in_plane_GPa": 2.5, "mean_bond_lengths_A": {"Ge–Ge": 2.456, "Si–Ge": 2.418, "Si–Si": 2.376}, "band_gap_eV": {"HSE06": 0.933, "HSE06 with spin–orbit coupling": 0.893}, "HSE06_valleys_above_conduction_edge_eV": {"L": [0.0, 0.0, 0.2, 0.21], "Δ": [0.01, 0.02, 0.05], "X": [0.13, 0.13, 0.1], "Γ": [0.62]}, "splitting_of_top_two_valence_bands_from_its_parents_under_this_strain_eV": 0.113, "small_cells_own_highest_level_above_the_valence_edge_eV": 0.014, "structure_before_relaxing": {"cell_A": [[7.99, 0.0, 0.0], [0.0, 11.3, 0.0], [0.0, 0.0, 7.837]], "symbols": ["Si", "Si", "Ge", "Ge", "Ge", "Ge", "Ge", "Si", "Si", "Ge", "Si", "Si", "Ge", "Ge", "Ge", "Ge", "Si", "Ge", "Ge", "Ge", "Ge", "Ge", "Ge", "Ge", "Ge", "Ge", "Si", "Ge", "Ge", "Ge", "Si", "Si"], "positions_A": [[0.0, 0.0, 0.98], [0.0, 1.412, 2.939], [1.998, 2.825, 2.939], [1.998, 4.238, 0.98], [0.0, 0.0, 4.898], [0.0, 1.412, 6.857], [1.998, 2.825, 6.857], [1.998, 4.238, 4.898], [0.0, 5.65, 0.98], [0.0, 7.062, 2.939], [1.998, 8.475, 2.939], [1.998, 9.888, 0.98], [0.0, 5.65, 4.898], [0.0, 7.062, 6.857], [1.998, 8.475, 6.857], [1.998, 9.888, 4.898], [3.995, 0.0, 0.98], [3.995, 1.412, 2.939], [5.993, 2.825, 2.939], [5.993, 4.238, 0.98], [3.995, 0.0, 4.898], [3.995, 1.412, 6.857], [5.993, 2.825, 6.857], [5.993, 4.238, 4.898], [3.995, 5.65, 0.98], [3.995, 7.062, 2.939], [5.993, 8.475, 2.939], [5.993, 9.888, 0.98], [3.995, 5.65, 4.898], [3.995, 7.062, 6.857], [5.993, 8.475, 6.857], [5.993, 9.888, 4.898]]}, "structure_after_relaxing": {"cell_A": [[7.99, 0.0, 0.0], [0.0, 11.3, 0.0], [0.0, 0.0, 7.841]], "symbols": ["Si", "Si", "Ge", "Ge", "Ge", "Ge", "Ge", "Si", "Si", "Ge", "Si", "Si", "Ge", "Ge", "Ge", "Ge", "Si", "Ge", "Ge", "Ge", "Ge", "Ge", "Ge", "Ge", "Ge", "Ge", "Si", "Ge", "Ge", "Ge", "Si", "Si"], "positions_A": [[0.026, -0.017, 1.009], [0.001, 1.383, 2.918], [1.966, 2.806, 2.959], [1.967, 4.274, 0.985], [-0.031, -0.026, 4.87], [0.006, 1.38, 6.883], [1.993, 2.831, 6.842], [1.993, 4.237, 4.895], [-0.007, 5.671, 0.985], [0.003, 7.104, 2.914], [1.993, 8.497, 2.905], [1.994, 9.921, 1.011], [0.027, 5.644, 4.895], [-0.025, 7.081, 6.886], [1.989, 8.501, 6.899], [1.989, 9.871, 4.871], [3.969, -0.038, 0.986], [3.994, 1.39, 2.914], [6.024, 2.781, 2.923], [6.026, 4.268, 0.99], [4.025, -0.048, 4.897], [3.989, 1.384, 6.889], [5.997, 2.805, 6.878], [5.997, 4.229, 4.891], [4.004, 5.664, 0.988], [3.992, 7.128, 2.939], [5.997, 8.491, 2.957], [5.996, 9.901, 0.985], [3.968, 5.639, 4.889], [4.019, 7.102, 6.858], [6.001, 8.496, 6.844], [6.001, 9.849, 4.896]]}}, "superlattice_before_relaxing": {"cell_A": [[7.99, 0.0, 0.0], [0.0, 11.3, 0.0], [0.0, 0.0, 31.662]], "symbols": ["Ge", "Ge", "Ge", "Ge", "Ge", "Ge", "Ge", "Ge", "Ge", "Ge", "Ge", "Ge", "Ge", "Ge", "Ge", "Ge", "Ge", "Ge", "Ge", "Ge", "Ge", "Ge", "Ge", "Ge", "Ge", "Ge", "Ge", "Ge", "Ge", "Ge", "Ge", "Ge", "Ge", "Ge", "Ge", "Ge", "Ge", "Ge", "Ge", "Ge", "Ge", "Ge", "Ge", "Ge", "Ge", "Ge", "Ge", "Ge", "Ge", "Ge", "Ge", "Ge", "Ge", "Ge", "Ge", "Ge", "Ge", "Ge", "Ge", "Ge", "Ge", "Ge", "Ge", "Ge", "Si", "Si", "Ge", "Ge", "Ge", "Ge", "Ge", "Si", "Si", "Ge", "Si", "Si", "Ge", "Ge", "Ge", "Ge", "Si", "Ge", "Ge", "Ge", "Ge", "Ge", "Ge", "Ge", "Ge", "Ge", "Si", "Ge", "Ge", "Ge", "Si", "Si", "Si", "Si", "Ge", "Ge", "Ge", "Ge", "Ge", "Si", "Si", "Ge", "Si", "Si", "Ge", "Ge", "Ge", "Ge", "Si", "Ge", "Ge", "Ge", "Ge", "Ge", "Ge", "Ge", "Ge", "Ge", "Si", "Ge", "Ge", "Ge", "Si", "Si"], "positions_A": [[7.99, 0.0, 0.999], [7.99, 1.412, 2.996], [1.998, 2.825, 2.996], [1.998, 4.238, 0.999], [7.99, 0.0, 4.994], [7.99, 1.412, 6.992], [1.998, 2.825, 6.992], [1.998, 4.238, 4.994], [7.99, 0.0, 8.989], [7.99, 1.412, 10.987], [1.998, 2.825, 10.987], [1.998, 4.238, 8.989], [7.99, 0.0, 12.984], [7.99, 1.412, 14.982], [1.998, 2.825, 14.982], [1.998, 4.238, 12.984], [7.99, 5.65, 0.999], [7.99, 7.062, 2.996], [1.998, 8.475, 2.996], [1.998, 9.888, 0.999], [7.99, 5.65, 4.994], [7.99, 7.062, 6.992], [1.998, 8.475, 6.992], [1.998, 9.888, 4.994], [7.99, 5.65, 8.989], [7.99, 7.062, 10.987], [1.998, 8.475, 10.987], [1.998, 9.888, 8.989], [7.99, 5.65, 12.984], [7.99, 7.062, 14.982], [1.998, 8.475, 14.982], [1.998, 9.888, 12.984], [3.995, 0.0, 0.999], [3.995, 1.412, 2.996], [5.993, 2.825, 2.996], [5.993, 4.238, 0.999], [3.995, 0.0, 4.994], [3.995, 1.412, 6.992], [5.993, 2.825, 6.992], [5.993, 4.238, 4.994], [3.995, 0.0, 8.989], [3.995, 1.412, 10.987], [5.993, 2.825, 10.987], [5.993, 4.238, 8.989], [3.995, 0.0, 12.984], [3.995, 1.412, 14.982], [5.993, 2.825, 14.982], [5.993, 4.238, 12.984], [3.995, 5.65, 0.999], [3.995, 7.062, 2.996], [5.993, 8.475, 2.996], [5.993, 9.888, 0.999], [3.995, 5.65, 4.994], [3.995, 7.062, 6.992], [5.993, 8.475, 6.992], [5.993, 9.888, 4.994], [3.995, 5.65, 8.989], [3.995, 7.062, 10.987], [5.993, 8.475, 10.987], [5.993, 9.888, 8.989], [3.995, 5.65, 12.984], [3.995, 7.062, 14.982], [5.993, 8.475, 14.982], [5.993, 9.888, 12.984], [0.026, 11.283, 16.99], [0.001, 1.383, 18.899], [1.966, 2.806, 18.939], [1.967, 4.274, 16.965], [7.96, 11.274, 20.851], [0.006, 1.38, 22.864], [1.993, 2.831, 22.822], [1.993, 4.237, 20.875], [7.983, 5.671, 16.965], [0.003, 7.104, 18.894], [1.993, 8.497, 18.885], [1.994, 9.921, 16.992], [0.027, 5.644, 20.876], [7.966, 7.081, 22.866], [1.989, 8.501, 22.879], [1.989, 9.871, 20.852], [3.969, 11.262, 16.967], [3.994, 1.39, 18.894], [6.024, 2.781, 18.904], [6.026, 4.268, 16.97], [4.025, 11.252, 20.877], [3.989, 1.384, 22.87], [5.997, 2.805, 22.858], [5.997, 4.229, 20.872], [4.004, 5.664, 16.969], [3.992, 7.128, 18.92], [5.997, 8.491, 18.938], [5.996, 9.901, 16.965], [3.968, 5.639, 20.869], [4.019, 7.102, 22.839], [6.001, 8.496, 22.824], [6.001, 9.849, 20.877], [0.026, 11.283, 24.831], [0.001, 1.383, 26.739], [1.966, 2.806, 26.78], [1.967, 4.274, 24.806], [7.96, 11.274, 28.692], [0.006, 1.38, 30.705], [1.993, 2.831, 30.663], [1.993, 4.237, 28.716], [7.983, 5.671, 24.806], [0.003, 7.104, 26.735], [1.993, 8.497, 26.726], [1.994, 9.921, 24.832], [0.027, 5.644, 28.717], [7.966, 7.081, 30.707], [1.989, 8.501, 30.72], [1.989, 9.871, 28.693], [3.969, 11.262, 24.807], [3.994, 1.39, 26.735], [6.024, 2.781, 26.744], [6.026, 4.268, 24.811], [4.025, 11.252, 28.718], [3.989, 1.384, 30.71], [5.997, 2.805, 30.699], [5.997, 4.229, 28.712], [4.004, 5.664, 24.81], [3.992, 7.128, 26.761], [5.997, 8.491, 26.778], [5.996, 9.901, 24.806], [3.968, 5.639, 28.71], [4.019, 7.102, 30.679], [6.001, 8.496, 30.665], [6.001, 9.849, 28.717]]}, "superlattice_after_relaxing": {"cell_A": [[7.99, 0.0, 0.0], [0.0, 11.3, 0.0], [0.0, 0.0, 31.662]], "symbols": ["Ge", "Ge", "Ge", "Ge", "Ge", "Ge", "Ge", "Ge", "Ge", "Ge", "Ge", "Ge", "Ge", "Ge", "Ge", "Ge", "Ge", "Ge", "Ge", "Ge", "Ge", "Ge", "Ge", "Ge", "Ge", "Ge", "Ge", "Ge", "Ge", "Ge", "Ge", "Ge", "Ge", "Ge", "Ge", "Ge", "Ge", "Ge", "Ge", "Ge", "Ge", "Ge", "Ge", "Ge", "Ge", "Ge", "Ge", "Ge", "Ge", "Ge", "Ge", "Ge", "Ge", "Ge", "Ge", "Ge", "Ge", "Ge", "Ge", "Ge", "Ge", "Ge", "Ge", "Ge", "Si", "Si", "Ge", "Ge", "Ge", "Ge", "Ge", "Si", "Si", "Ge", "Si", "Si", "Ge", "Ge", "Ge", "Ge", "Si", "Ge", "Ge", "Ge", "Ge", "Ge", "Ge", "Ge", "Ge", "Ge", "Si", "Ge", "Ge", "Ge", "Si", "Si", "Si", "Si", "Ge", "Ge", "Ge", "Ge", "Ge", "Si", "Si", "Ge", "Si", "Si", "Ge", "Ge", "Ge", "Ge", "Si", "Ge", "Ge", "Ge", "Ge", "Ge", "Ge", "Ge", "Ge", "Ge", "Si", "Ge", "Ge", "Ge", "Si", "Si"], "positions_A": [[7.986, -0.007, 0.996], [7.988, 1.407, 2.997], [1.998, 2.825, 2.989], [1.999, 4.246, 0.992], [7.991, 0.001, 5.0], [7.99, 1.41, 7.002], [1.997, 2.823, 6.997], [1.997, 4.233, 4.996], [7.991, -0.0, 9.005], [7.99, 1.414, 11.003], [1.999, 2.826, 10.995], [1.998, 4.237, 8.996], [7.992, -0.0, 13.001], [7.996, 1.379, 15.025], [1.992, 2.817, 14.999], [1.999, 4.23, 12.998], [7.982, 5.656, 1.009], [7.989, 7.062, 3.009], [1.997, 8.475, 3.007], [1.998, 9.886, 1.006], [7.99, 5.648, 5.005], [7.991, 7.061, 7.002], [1.997, 8.475, 7.004], [1.997, 9.886, 5.005], [7.99, 5.65, 9.001], [7.99, 7.057, 11.003], [1.998, 8.47, 11.006], [1.997, 9.884, 9.007], [7.992, 5.649, 13.006], [7.996, 7.061, 15.01], [1.991, 8.509, 15.026], [1.997, 9.887, 13.002], [3.999, -0.005, 1.003], [3.997, 1.407, 3.003], [5.992, 2.822, 3.013], [5.991, 4.235, 1.021], [3.994, 0.0, 5.004], [3.995, 1.41, 7.003], [5.993, 2.823, 7.004], [5.993, 4.235, 5.008], [3.995, -0.002, 9.004], [3.996, 1.412, 11.002], [5.992, 2.827, 10.996], [5.993, 4.237, 8.998], [3.994, 0.002, 13.002], [3.99, 1.387, 15.024], [5.998, 2.805, 14.993], [5.992, 4.228, 12.999], [4.002, 5.661, 1.01], [3.996, 7.063, 3.01], [5.993, 8.477, 2.983], [5.992, 9.862, 0.954], [3.995, 5.648, 5.004], [3.995, 7.062, 6.999], [5.993, 8.476, 6.992], [5.993, 9.888, 4.988], [3.996, 5.65, 8.996], [3.996, 7.057, 10.995], [5.993, 8.473, 11.0], [5.993, 9.885, 8.998], [3.995, 5.653, 12.997], [3.991, 7.085, 14.983], [6.001, 8.487, 15.01], [5.995, 9.887, 13.0], [0.03, 11.288, 16.994], [0.003, 1.386, 18.897], [1.964, 2.805, 18.945], [1.964, 4.267, 16.972], [7.957, 11.273, 20.844], [0.005, 1.381, 22.854], [1.992, 2.833, 22.816], [1.992, 4.241, 20.873], [7.99, 5.666, 16.955], [0.004, 7.106, 18.882], [1.993, 8.498, 18.875], [1.994, 9.921, 16.985], [0.028, 5.647, 20.865], [7.965, 7.083, 22.857], [1.99, 8.502, 22.867], [1.989, 9.872, 20.84], [3.966, 11.265, 16.963], [3.993, 1.394, 18.887], [6.026, 2.783, 18.887], [6.028, 4.269, 16.948], [4.027, 11.252, 20.868], [3.989, 1.386, 22.859], [5.997, 2.807, 22.847], [5.998, 4.231, 20.857], [3.997, 5.655, 16.958], [3.991, 7.129, 18.906], [5.997, 8.49, 18.949], [5.997, 9.925, 17.009], [3.967, 5.641, 20.859], [4.02, 7.103, 22.831], [6.001, 8.496, 22.823], [6.001, 9.847, 20.881], [0.027, 11.284, 24.817], [0.001, 1.38, 26.723], [1.963, 2.805, 26.772], [1.965, 4.276, 24.799], [7.957, 11.274, 28.675], [-0.0, 1.411, 30.663], [1.998, 2.839, 30.647], [1.992, 4.243, 28.702], [7.983, 5.673, 24.795], [0.004, 7.111, 26.718], [1.993, 8.503, 26.707], [1.994, 9.924, 24.816], [0.027, 5.646, 28.695], [7.961, 7.082, 30.679], [1.995, 8.467, 30.676], [1.989, 9.872, 28.675], [3.968, 11.263, 24.794], [3.993, 1.391, 26.719], [6.026, 2.778, 26.735], [6.026, 4.269, 24.802], [4.026, 11.25, 28.7], [3.995, 1.407, 30.669], [5.992, 2.824, 30.688], [5.998, 4.238, 28.696], [4.004, 5.666, 24.804], [3.991, 7.136, 26.753], [5.997, 8.494, 26.764], [5.996, 9.904, 24.798], [3.968, 5.636, 28.696], [4.024, 7.081, 30.677], [5.994, 8.484, 30.636], [6.0, 9.849, 28.7]]}, "run_times": ["r²SCAN+rVV10 relaxation of a strained layer in VASP, 2 runs (4 to 32 atoms): 65 to 2,362 s each on 16 vCPUs (AMD EPYC, Intel Xeon).", "r²SCAN and HSE06 levels of a strained layer in VASP, 2 runs (4 to 32 atoms): 246 to 2,675 s each on 16 vCPUs (AMD EPYC, Intel Xeon).", "r²SCAN levels of a strained layer, without and with spin–orbit coupling, in VASP, 2 runs (4 to 32 atoms): 62 to 837 s each on 16 vCPUs (AMD EPYC, Intel Xeon).", "r²SCAN relaxation of the superlattice in VASP (128 atoms): 3,652 s on 60 vCPUs (Intel Xeon)."]}